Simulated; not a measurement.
{"formula": "La4GeBiSe2", "space_group": "P2/m", "property": "orbital make-up of the electronic states", "method": {"name": "r²SCAN+rVV10, with Löwdin's projections of the states", "program": "our DFT code", "known_error": "In our tests on 61 crystals, our DFT code and VASP agreed within 0.05 eV on a centre and 1 point on a share nine times in ten, but another choice of orbitals often changes a share by 10 to 60% of itself, and typically moves a centre by 0.1 eV, or by 0.3 for an early metal's d and 0.7 for a metal's p."}, "notes": ["Our DFT code projects the states on free atoms' orbitals, made orthogonal by Löwdin's method, and our own script averages over energy, so counts and shares are approximate.", "A shell's centre is the mean energy of the middle 80% of its filled states, over all its element's atoms, and its marks are the means around their 10% and 90% points. Its count includes its share of the bonds, so a formally empty shell has one too.", "Energies are from the Fermi level, and states are counted down to −12 eV, or −17 for La 5d, Ge 4s, Ge 4p, Bi 6s, Bi 6p and Se 4p. A shell may have gaps between its marks, so its centre is a mean and needn't be a level. Weight in a distant band can pull a mark far out, and the centre too.", "Densities of states are of both spins, and are converged to about 5%, except beside narrow peaks and in dips. Those at the Fermi level are averaged over about 0.1 eV, so beside a steep edge they take in its tail.", "The rest of the states lies in shells that aren't named, such as most elements' outer s, or in no orbital, as between the atoms. Most metals' empty p shells aren't projected on, so their neighbours' counts and shares take in part of that weight.", "The d shell of La is wide enough to take in part of the neighbours' states, so its weight in the filled states and at the Fermi level can be too high.", "The f shell of La is empty in the free atom, so its count is mixed in from other states, and its weight in the filled states and at the Fermi level depends much on the projection.", "These states are calculated without spin–orbit coupling, which would split Bi 6p and Se 4p."], "structure": {"cell": {"a": 7.617, "b": 4.452, "c": 7.76, "beta": 109.58}, "sites": [["La", "2m", 0.2539, 0, 0.764], ["La", "2n", 0.2462, 0.5, 0.2378], ["Ge", "1a", 0, 0, 0], ["Bi", "1f", 0, 0.5, 0.5], ["Se", "1e", 0.5, 0.5, 0], ["Se", "1g", 0.5, 0, 0.5]], "relaxed_in": "r²SCAN+rVV10", "starting_structure": "a calculated one from the Alexandria database"}, "values": {"filled_shells": {"La 5d": {"electrons_per_atom": 2.0, "centre_eV": null, "lower_mark_eV": null, "upper_mark_eV": -0.7}, "La 4f": {"electrons_per_atom": 0.2, "centre_eV": -1.92, "lower_mark_eV": -4.5, "upper_mark_eV": -0.4}, "Ge 4s": {"electrons_per_atom": 1.4, "centre_eV": -7.59, "lower_mark_eV": -7.7, "upper_mark_eV": -7.1}, "Ge 4p": {"electrons_per_atom": 3.1, "centre_eV": -1.3, "lower_mark_eV": -2.0, "upper_mark_eV": -0.9}, "Bi 6s": {"electrons_per_atom": 1.5, "centre_eV": -10.71, "lower_mark_eV": -10.8, "upper_mark_eV": -10.6}, "Bi 6p": {"electrons_per_atom": 3.6, "centre_eV": -2.15, "lower_mark_eV": -3.0, "upper_mark_eV": -1.5}, "Se 4p": {"electrons_per_atom": 4.6, "centre_eV": -4.06, "lower_mark_eV": -4.6, "upper_mark_eV": -3.1}}, "states_at_the_fermi_level_per_eV_per_atom": 0.3, "mean_states_per_eV_per_atom_in_ranges_from_the_fermi_level": {"−1.5 to 0 eV": 0.54, "−0.3 to 0 eV": 0.24, "0 to 0.3 eV": 0.42, "0 to 1.5 eV": 0.75}, "shares_at_the_fermi_level_percent": {"La 5d": 72, "La 4f": 11, "Ge 4p": 5, "Se 4p": 4, "Bi 6p": 3, "the rest": 4}, "states_at_the_fermi_level_per_eV_per_atom_of_its_element": {"La 5d": 0.43, "La 4f": 0.068, "Ge 4s": 0.001, "Ge 4p": 0.12, "Bi 6s": 0.001, "Bi 6p": 0.083, "Se 4p": 0.045}}, "ground_state": {"method": "r²SCAN+rVV10", "program": "our DFT code", "energy_above_hull_meV_per_atom": 46, "magnetic_order": "none"}, "notes_on_the_results": {"notes": ["Part of La 5d lies far down, among the s bands, which pull its lower mark down to −7.8 eV, and can pull its centre too, which comes out at −2.63 eV, so neither is given as a value.", "Within 1.5 eV of the Fermi level the density of states, per eV and atom and averaged over about 0.1 eV, is highest (1.59) at the upper end of that range. Within 1.5 eV of the Fermi level it is lowest (0.091) at −0.65 eV."]}, "run_times": {"this_property": ["Our DFT code, r²SCAN+rVV10 single point with density of states (8 atoms, 200 k-points, 1,215-point k-mesh for the density of states): 44 s on 16 vCPUs (AMD EPYC)."]}}